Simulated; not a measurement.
{"formula": "AgAuS2", "space_group": "P2_1/c", "property": "relaxed structure and formation energy", "method": {"name": "r²SCAN", "program": "our DFT code", "known_error": "On compounds other than oxides and halides in our tests, it missed measured formation enthalpies by 0.06 eV per atom and volumes by 1.6% on average. Its competing phases and elements may have used any of our builds. Put on one zero, their energies agreed within 0.13 meV per atom in nine of ten, but about one magnetic run in fifty ended in another state."}, "notes": ["A learned potential took the relaxation's first steps, and DFT finished it. No distortion of lower symmetry was looked for, except any that an order of spins or orbitals brings, so the crystal may be unstable against one.", "The values with spin–orbit coupling rest on a further run, with no atom moved. All the others leave it out. In our tests on six compounds, our DFT code and VASP differed by 0.01 eV per atom on average in the coupling's effect on the formation energy.", "The hull is built from a list of measured and predicted phases of these elements, in the same method. Most of those were relaxed by a learned potential and then loosely by DFT, which in a few left the potential's cell as it was.", "In our tests the cohesive energies of 22 transition metals missed by 0.4 eV per atom on average, and a compound carries its elements' errors in proportion.", "A label such as S1 counts that element's sites, in the structure's order.", "The formation energy is relative to fcc Ag, fcc Au and orthorhombic S₈.", "r²SCAN puts Cu's and Ag's filled d levels too high, so such a compound's gap is typically 0.6 to 1.1 eV too narrow, and can close."], "caution": "Some of these results are doubtful; see the notes after them.", "structure": {"cell": {"a": 6.17, "b": 8.838, "c": 6.444, "beta": 109.27}, "sites": [["Ag", "4e", 0.2166, 0.1134, -0.0016], ["Au", "4e", 0.2803, 0.6333, 0.979], ["S", "4e", 0.0589, 0.6955, 0.2105], ["S", "4e", 0.4965, 0.0467, 0.7359]], "relaxed_in": "r²SCAN", "before_relaxation": {"source": "a guess, made by putting other elements into another crystal's structure, and relaxing or resizing it with learned potentials", "space_group": "P2_1/c", "cell": {"a": 6.149, "b": 8.937, "c": 6.418, "beta": 109.16}, "sites": [["Ag", "4e", 0.2336, 0.1229, 0.0079], ["Au", "4e", 0.2749, 0.6327, 0.9765], ["S", "4e", 0.0523, 0.6972, 0.2074], ["S", "4e", 0.4949, 0.0456, 0.7342]]}}, "values": {"formation_energy_eV_per_atom": -0.124, "energy_above_hull_meV_per_atom": 0, "cohesive_energy_eV_per_atom": 3.17, "band_gap_eV": 0.31, "gap_is_direct": false, "least_direct_gap_eV": 0.77, "density_g_per_cm3": 7.39, "volume_Å3_per_atom": 20.73, "magnetic_order": "none", "formation_energy_with_spin_orbit_eV_per_atom": -0.135, "band_gap_with_spin_orbit_eV": 0.35, "least_direct_gap_with_spin_orbit_eV": 0.8, "dimensions_of_bonding": 3, "is_polar": false, "nearest_neighbours_Å": {"Au–S": 2.36, "Ag–S": 2.46}, "neighbours": {"Ag": "5 S (2 at 2.46 and 3 at 2.85 to 3.26 Å, the nearest two 170° apart) [1 more S at 3.55 Å]", "Au": "4 S at 2.36 to 2.40 Å [AuS₄ square, angles 84 to 95°]", "S1": "2 Au at 2.36 and 2.40 Å and 3 Ag (1 at 2.46, 1 at 3.01 and 1 at 3.26 Å)", "S2": "2 Au at 2.37 and 2.38 Å and 2 Ag at 2.46 and 2.85 Å"}, "shortest_distances_of_other_pairs_Å": {"Ag–Ag": 3.35, "Au–Au": 3.53, "Ag–Au": 3.56}, "lowest_mixture_of_other_formulas": [{"formula": "AgS2", "space_group": "Pa-3", "share_of_atoms": 0.375, "formation_energy_eV_per_atom": -0.08, "structure_is_by_analogy": true}, {"formula": "AgAuS", "space_group": "Cmce", "share_of_atoms": 0.375, "formation_energy_eV_per_atom": -0.148, "structure_is_from": "our own calculations"}, {"formula": "AuS", "space_group": "C2/m", "share_of_atoms": 0.25, "formation_energy_eV_per_atom": -0.126, "structure_is_from": "our own calculations"}], "energy_above_that_mixture_meV_per_atom": -7}, "notes_on_the_results": {"notes": ["With a gap as narrow as this crystal's, r²SCAN can put the wrong valley lowest, as it does in Ge.", "Through its 5 S, Ag shares edges with 2 Ag and 2 Au, and corners with 4 Ag (Ag–S–Ag 94 to 155°) and 6 Au. Through its 4 S, Au shares edges with 2 Ag and 1 Au, and corners with 6 Ag and 2 Au (Au–S–Au 107°).", "Another structure of this formula, one from Alexandria in space group C2/m, lies 4 meV per atom above the crystal, which counts as a tie, and its volume is about 2% larger.", "No moments survive from a start with parallel spins.", "The band gap is indirect, from a point near k = (0.11, 0, −0.11) to a point near k = (0.04, 0, −0.44). The least direct gap lies at a point near k = (0.33, 0.03, −0.38). Here k is in the reciprocal axes of the conventional cell."]}, "run_times": {"relaxation_and_ground_state": ["The learned potential PET-MAD, first guess at the structure, which DFT may not use (16 atoms): 11 s on 4 vCPUs (AMD EPYC).", "Our DFT code, r²SCAN single point, 2 runs (16 atoms): 18 s (40 k-points) and 25 s (32 k-points, spin-polarised) on 4 vCPUs (AMD EPYC).", "Our DFT code, r²SCAN single point, 2 runs (16 atoms): 11 s (120 k-points) and 13 s (160 k-points) on 16 vCPUs (AMD EPYC).", "Our DFT code, r²SCAN relaxation (16 atoms, 60 k-points, 6 steps): 15 s on 16 vCPUs (AMD EPYC).", "Our DFT code, r²SCAN single point with band energies, 3 runs (16 atoms, 72 k-points): from 8 s (bands at 20 k-points) to 20 s (bands at 149 k-points) on 16 vCPUs (AMD EPYC), summing to 39 s.", "Our DFT code, r²SCAN+SOC single point with band energies (16 atoms, 40 k-points, bands at 16 k-points): 20 s on 16 vCPUs (AMD EPYC).", "Together these used 30 vCPU-minutes."]}}